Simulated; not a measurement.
{"formula": "CsRbZnSn", "space_group": "P2_1/m", "property": "orbital make-up of the electronic states", "method": {"name": "r²SCAN, with Löwdin's projections of the states", "program": "our DFT code", "known_error": "In our tests on 61 crystals, our DFT code and VASP agreed within 0.05 eV on a centre and 1 point on a share nine times in ten, but another choice of orbitals often changes a share by 10 to 60% of itself, and typically moves a centre by 0.1 eV, or by 0.3 for an early metal's d and 0.7 for a metal's p."}, "notes": ["Our DFT code projects the states on free atoms' orbitals, made orthogonal by Löwdin's method, and our own script averages over energy, so counts and shares are approximate.", "A shell's centre is the mean energy of the middle 80% of its filled states, over all its element's atoms, and its marks are the means around their 10% and 90% points. Its count includes its share of the bonds, so a formally empty shell has one too.", "In our tests against measurement (in arXiv:1505.05245 and arXiv:2007.11150), r²SCAN put the d states of Zn and Cd 1.6 to 3.2 eV too high.", "Energies are from the valence-band top, and states are counted down to −17 eV. A shell may have gaps between its marks, so its centre is a mean and needn't be a level. Weight in a distant band can pull a mark far out, and the centre too.", "The shares of the highest filled and the lowest empty state are means over any states that are degenerate with them. Those within 0.3 eV can differ, since a flatter band nearby can outweigh that state.", "The empty d shell of Cs isn't projected on, so the other atoms' shares take in part of that weight.", "These states are calculated without spin–orbit coupling, which would split Cs 5p, Rb 4p and Sn 5p."], "caution": "Some of these results are doubtful; see the notes after them.", "structure": {"cell": {"a": 6.786, "b": 6.809, "c": 7.674, "beta": 110.26}, "sites": [["Cs", "2e", 0.454, 0.25, 0.8332], ["Rb", "2e", 0.7987, 0.25, 0.5144], ["Zn", "2a", 0, 0, 0], ["Sn", "2e", 0.1976, 0.25, 0.2521]], "relaxed_in": "r²SCAN", "starting_structure": "a calculated one from the Open Quantum Materials Database"}, "values": {"filled_shells": {"Cs 5p": {"electrons_per_atom": 6.0, "centre_eV": -10.27, "lower_mark_eV": -10.5, "upper_mark_eV": -10.1}, "Rb 4p": {"electrons_per_atom": 6.0, "centre_eV": -12.63, "lower_mark_eV": -12.7, "upper_mark_eV": -12.6}, "Zn 3d": {"electrons_per_atom": 10.0, "centre_eV": -7.13, "lower_mark_eV": -7.4, "upper_mark_eV": -6.8}, "Sn 5s": {"electrons_per_atom": 1.7, "centre_eV": -6.46, "lower_mark_eV": -8.0, "upper_mark_eV": -2.9}, "Sn 5p": {"electrons_per_atom": 4.1, "centre_eV": -1.09, "lower_mark_eV": -3.3, "upper_mark_eV": -0.2}}, "shares_within_0.3_eV_of_the_valence_band_top_percent": {"Sn 5p": 80, "Zn 3d": 1, "the rest": 19}, "shares_within_0.3_eV_of_the_conduction_band_bottom_percent": {"Sn 5p": 15, "Sn 5s": 1, "the rest": 84}, "shares_of_the_highest_filled_state_percent": {"Sn 5p": 85, "Zn 3d": 1, "the rest": 14}, "shares_of_the_lowest_empty_state_percent": {"Sn 5p": 19, "the rest": 81}}, "ground_state": {"method": "r²SCAN", "program": "our DFT code", "energy_above_hull_meV_per_atom": 0, "magnetic_order": "none"}, "notes_on_the_results": {"notes": ["The highest energy at which Cs 5p holds most of the states is −10.05 eV, and the next band begins 1.80 eV above that. The highest energy at which Rb 4p holds most of the states is −12.55 eV, and the next band begins 1.95 eV above that.", "The rest of the states lies in shells that aren't named, such as most elements' outer s, or in no orbital, as between the atoms. At the conduction-band bottom it is so large that the named shells are a poor description. Most metals' empty p shells aren't projected on, so their neighbours' counts and shares take in part of that weight.", "The remaining notes are on the crystal's structure and ground state.", "At its size, the gap in r²SCAN is typically 20 to 40% too narrow, by our tests, and can be under half the real one."]}, "run_times": {"this_property": ["Our DFT code, r²SCAN single point with density of states (8 atoms, 100 k-points, 576-point k-mesh for the density of states): 24 s on 16 vCPUs (AMD EPYC)."]}}